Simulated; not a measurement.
{"formula": "C6H4O2NCl", "space_group": "P-1", "property": "spin–orbit splittings at the band edges", "method": {"name": "r²SCAN with spin–orbit coupling", "program": "dft", "known_error": "In our tests on 11 semiconductors with no atom heavier than tellurium, r²SCAN's split-off energies were typically 5% under the measured ones (in Carrier and Wei, arXiv:cond-mat/0403409), while its gaps are usually too narrow, and its spin splittings have had only one test against measurement (Sakano et al., arXiv:1205.3005)."}, "notes": ["The bands, and so the gap, were made self-consistent with spin–orbit coupling, with no atom moved.", "The crystal has an inversion, which with time reversal keeps every level twofold, so no band's spins are split.", "Coordinates of k are in the reciprocal axes of the conventional cell.", "The remaining notes are on the crystal's structure and ground state.", "In a crystal of molecules, the gap in r²SCAN+rVV10 was typically 35 to 45% narrower than by G₀W₀ in our tests."], "structure": {"cell": {"a": 3.675, "b": 5.708, "c": 14.505, "alpha": 88.98, "beta": 91.83, "gamma": 102.46}, "sites": [["C", "2i", 0.0531, 0.3194, 0.3955], ["C", "2i", 0.0787, 0.1802, 0.3122], ["C", "2i", 0.104, 0.918, 0.1612], ["C", "2i", 0.0988, 0.0608, 0.694], ["C", "2i", 0.2783, 0.2904, 0.2371], ["C", "2i", 0.2905, 0.1574, 0.1589], ["H", "2i", 0.1946, 0.6842, 0.4903], ["H", "2i", 0.259, 0.1532, 0.6377], ["H", "2i", 0.4242, 0.4768, 0.24], ["H", "2i", 0.44, 0.2343, 0.0988], ["O", "2i", 0.1823, 0.7931, 0.5441], ["O", "2i", 0.2385, 0.5255, 0.4057], ["N", "2i", 0.0852, 0.1912, 0.7687], ["Cl", "2i", 0.1189, 0.7414, 0.0654]], "relaxed_in": "r²SCAN+rVV10", "starting_structure": "a measured one from the Crystallography Open Database"}, "values": {"r²SCAN_gap_without_the_coupling_eV": 3.65, "r²SCAN_gap_with_the_coupling_eV": 3.65, "valence_top_at": "zone-boundary point k = (0, 0.5, 0)", "conduction_bottom_at": "zone-boundary point k = (0.5, −0.5, 0)", "valence_spin_splitting_meV": 0, "valence_spin_splitting_coefficient_α_eV_Å": 0, "conduction_spin_splitting_meV": 0, "conduction_spin_splitting_coefficient_α_eV_Å": 0}, "ground_state": {"method": "r²SCAN+rVV10", "program": "dft", "energy_above_hull_meV_per_atom": 268, "magnetic_order": "none"}, "notes_on_the_results": {"notes": ["Without the coupling, neither edge is a threefold level that lies clear of the other bands, so no split-off energy is given."]}, "run_times": {"this_property": ["r²SCAN single point (28 atoms, 30 k-points): 13 s on 4 vCPUs (AMD EPYC).", "r²SCAN single point (28 atoms, 144 k-points): 11 s on 16 vCPUs (AMD EPYC).", "r²SCAN single point with band energies, 2 runs (28 atoms, 30 k-points): 6 s (bands at 14 k-points) and 13 s (bands at 101 k-points) on 16 vCPUs (AMD EPYC).", "r²SCAN+SOC single point with band energies (28 atoms, 30 k-points, with a search for the band edges over many further k-points): 19 s on 16 vCPUs (AMD EPYC).", "Together these used 14 vCPU-minutes."]}}